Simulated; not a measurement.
{"property": "hyperfine couplings of a paramagnetic defect, as ESR and ENDOR would see them", "host": "wurtzite AlN", "formula": "AlN", "defect": "a vacancy of Al", "symbol": "v_Al", "charge": -1, "spin_S": "1", "method": "Every coupling is calculated by DFT, and not measured, in the plane-wave PAW program VASP 6.6.1 (a patched build), with the tensors as in Szász, Hornos, Marsman and Gali (Phys. Rev. B 88, 075202). Each is under its method's name: the screened hybrid HSE06; DD-PBE0, an unscreened hybrid with a share of 1/ε∞ = 0.236 of exact exchange (with ε∞ from r²SCAN in our DFT code); the meta-GGA r²SCAN; or the GGA PBEsol. With less exact exchange a trapped carrier tends to spread further. The cell has 160 sites, on r²SCAN's lattice from our DFT code, with the Γ point alone, a cutoff of 400 eV and the PAW files Al_GW and N. The starting structure and the spin came from an earlier search over sites, shapes and spins, in r²SCAN and HSE06 in our DFT code. HSE06 relaxed it at that spin, aiming at forces under 0.05 eV/Å. Each method was then made self-consistent at that one structure and spin, from HSE06's orbitals. To show the one k-point's error, which is probably smaller in the hybrids, PBEsol was also run on a 2×2×2 Monkhorst–Pack mesh. The contact term includes VASP's perturbative term for the core's polarisation at N, which VASP finds with a GGA's potential in every method. It leaves out the frozen core's polarisation at Al. No zero-field splitting is given, since this method can't give one for spins on heavier atoms or on separate anions. The calculation is scalar-relativistic, with no spin–orbit coupling, and so has no g shift and no orbital term. It has no vibrations either. Nuclear spins, moments and abundances are from EasySpin's table, after Stone (IAEA INDC(NDS)-0658 and 0650).", "lab_check": "For nuclei other than transition-metal guests' own, the method passed its check against 73 measured couplings of 45 centres: HSE06's median error in a coupling's size was 7%, with 65 within 30%. DD-PBE0's was 7%, r²SCAN's 10% and PBEsol's 19%. HSE06's median error in 16 measured quadrupole couplings' sizes was 8%, and 58 of 71 centres had the point group of their source's model. Signs weren't checked, and many of the measured values were read from abstracts or from others' tables. Another 8 measured centres have no finished calculation.", "known_error": "In tests in HSE06 on a few centres, the largest coupling of the atom with the most spin changed by up to 7% in a cell twice as large (5 centres, in SiC, AlN, Si₃N₄ and HfO₂), by up to 3% with a higher cutoff and finer grids (9 centres), and by under 1% when relaxed further (10). In the first two of those tests, weaker couplings changed by up to 11% and 6%. All of those were at the Γ point. For five more centres in smaller cells of InGaZnO₄, In₂O₃ and ZnO, three of them at a mean-value point, the higher cutoff and finer grids changed none by over 4%. In narrower gaps the spin reaches further, and the errors are larger: for Se⁺ in Si, in PBEsol, 512 sites on a mesh changed the nearest Si's coupling by about 20%, and a weaker one by over a factor of two. Each PAW file was tested on a few small radicals or free ions, against all-electron X2C in PySCF in the same functional, with the coupling's operator by our own code. Each isotope below has VASP's error in a for the worst test with s-like spin, and for the worst with pure p or d spin, whose a comes from polarisation alone, where there was such a test. Those errors are percentages of the all-electron HSE06 value, and a positive one lies on the side away from zero. With p or d spin, much of r²SCAN's and PBEsol's difference from HSE06 in a is this error in the core's treatment, so b and the atoms' spins compare the functionals more fairly. The field gradients weren't tested in that way. Quadrupole couplings of B, Zn, Ga, Ge and In may be somewhat off. Searching 61 defects again, with three times the random moves, found a lower state at 7 of their 183 stable charges (4%).", "definitions": "Couplings are for H = S·A·I, with the state's whole spin S, and include the sign of the isotope's magnetic moment. The isotropic part a is the contact term. The axial part b is half of the dipolar principal value of largest size, so an axial tensor has a + 2b along its axis and a − b across it. At g = 2, 28.0 MHz splits a line by 1 mT. Vzz is the electric field gradient's principal value of largest size, and η is |Vxx − Vyy|/|Vzz|. In the methods other than HSE06, b and Vzz are from the principal values whose axes lie nearest to HSE06's. An atom's spin is the net spin, in electrons, of all the space that is nearer to it than to any other atom, so a vacancy's is shared among its neighbours. The parts by angular momentum are those within its PAW sphere, which misses much of a diffuse orbital and can take in some of a neighbour's. Places are in Å from the defect's middle. They and the axes are in the Cartesian frame of the primitive cell below. A small v is a vacancy.", "notes": ["The quadrupole coupling of Al may be somewhat too small, through its PAW file."], "structure_in_HSE06": {"in_words": "A 4-fold site of Al is empty.", "atoms_as_element_x_y_z_spin": ["N 1.68 -1.00 -0.60 0.10", "N -0.02 1.95 -0.60 0.10", "N -0.01 -0.01 2.14 0.76", "N -1.76 -1.02 -0.66 0.80"]}, "spin_on_all_atoms_by_element": {"HSE06": {"Al": 0.01, "N": 2.0}, "DD-PBE0": {"Al": 0.01, "N": 1.99}, "r²SCAN": {"Al": 0.0, "N": 2.0}, "PBEsol": {"Al": 0.04, "N": 1.96}, "PBEsol on the mesh": {"Al": 0.05, "N": 1.95}}, "isotopes": {"¹⁴N": {"I": "1", "γ/2π_MHz/T": 3.078, "Q_barn": 0.02044, "natural_abundance_percent": 99.632, "tests_on_radicals": {"with s-like spin": {"all_electron_a_in_HSE06_MHz": 127, "VASP's_error_percent": {"HSE06": 2, "r²SCAN": 13, "PBEsol": 5}}, "with pure p spin": {"all_electron_a_in_HSE06_MHz": 26.2, "VASP's_error_percent": {"HSE06": 6, "r²SCAN": 67, "PBEsol": 22}}, "VASP's_error_in_b_in_HSE06_percent": 3}}, "²⁷Al": {"I": "5/2", "γ/2π_MHz/T": 11.103, "Q_barn": 0.1466, "natural_abundance_percent": 100.0, "tests_on_radicals": {"with s-like spin": {"all_electron_a_in_HSE06_MHz": 640, "VASP's_error_percent": {"HSE06": -1, "r²SCAN": -5, "PBEsol": 0}}, "with pure p spin": {"all_electron_a_in_HSE06_MHz": -118, "VASP's_error_percent": {"HSE06": 4, "r²SCAN": 11, "PBEsol": -4}}, "VASP's_error_in_b_in_HSE06_percent": 0}}}, "about_the_shells": "No symmetry was imposed on the runs. The approximate point group has those of the crystal's operations that keep the nearby atoms within 0.07 Å (0.2 Å in a flexible network, if its bonds match), and the main spins and their couplings within 15%, in HSE06 or on a mesh if one was run. Spins and tensors are averaged over it, since the supercell and its k-point often have less symmetry than the defect. Where they split like nuclei by more than that, the group found is too low. A shell is the nuclei of one element that lie about as far from the defect's middle and whose principal values match within about 5% of the largest, by symmetry or by chance. Its values are their mean, and its place, neighbours and axis are those of one of them. Only the defect's own atoms, those with the most spin and the most strongly coupled are given, and none that lies nearly as close to the defect's image in the next cell. The values are for one frozen structure, whose spin can be gathered on fewer atoms than ESR finds. A real centre that hops or tunnels between like distortions shows their average, and one on another of the host's sites may differ.", "approximate_point_group": "Cs", "shells": [{"nucleus": "¹⁴N", "count": 2, "role": "the one with the most spin in HSE06", "place_Å": "-1.76 -1.02 -0.66", "neighbours": "3 Al at 1.87 to 1.89 Å", "spin_on_each_atom": {"HSE06": 0.78, "DD-PBE0": 0.776, "r²SCAN": 0.725, "PBEsol": 0.615, "PBEsol on the mesh": 0.614}, "spin_in_its_sphere_in_HSE06": {"s": 0.021, "p": 0.495}, "isotropic_a_MHz": {"HSE06": 14.6, "DD-PBE0": 14.3, "r²SCAN": 24.3, "PBEsol": 9.84, "PBEsol on the mesh": 9.83}, "core's_part_of_a_in_HSE06_MHz": -17.8, "axial_b_MHz": {"HSE06": 17.9, "DD-PBE0": 17.8, "r²SCAN": 16.9, "PBEsol": 13.9, "PBEsol on the mesh": 13.9}, "principal_values_in_HSE06_MHz": [50.3, -3.34, -3.09], "axis_of_b_in_HSE06": "0.82 0.48 0.31", "quadrupole_coupling_eQVzz/h_MHz": {"HSE06": 5.15, "DD-PBE0": 5.14, "r²SCAN": 4.75, "PBEsol": 3.85, "PBEsol on the mesh": 3.83}, "η_in_HSE06": 0.02}, {"nucleus": "²⁷Al", "count": 2, "place_Å": "-1.53 -2.74 0.02", "from_the_nearest_atom_with_the_most_spin_Å": 1.87, "neighbours": "4 N at 1.87 to 1.89 Å", "spin_on_each_atom": {"HSE06": 0.0, "DD-PBE0": 0.0, "r²SCAN": -0.002, "PBEsol": 0.001, "PBEsol on the mesh": 0.002}, "spin_in_its_sphere_in_HSE06": {"s": -0.003, "p": -0.005, "d": 0.004}, "isotropic_a_MHz": {"HSE06": -14.3, "DD-PBE0": -14.2, "r²SCAN": -14.3, "PBEsol": -11.3, "PBEsol on the mesh": -10.8}, "axial_b_MHz": {"HSE06": 0.58, "DD-PBE0": 0.58, "r²SCAN": 0.44, "PBEsol": 0.45, "PBEsol on the mesh": 0.44}, "principal_values_in_HSE06_MHz": [-15.1, -14.7, -13.2], "axis_of_b_in_HSE06": "-0.35 0.84 -0.41", "quadrupole_coupling_eQVzz/h_MHz": {"HSE06": -3.73, "DD-PBE0": -3.73, "r²SCAN": -3.65, "PBEsol": -3.81, "PBEsol on the mesh": -3.8}, "η_in_HSE06": 0.6}, {"nucleus": "²⁷Al", "count": 1, "place_Å": "-1.59 -0.92 2.50", "from_the_nearest_atom_with_the_most_spin_Å": 1.87, "neighbours": "4 N at 1.87 to 1.90 Å", "spin_on_each_atom": {"HSE06": 0.001, "DD-PBE0": 0.001, "r²SCAN": -0.002, "PBEsol": 0.002, "PBEsol on the mesh": 0.002}, "spin_in_its_sphere_in_HSE06": {"s": -0.003, "p": -0.005, "d": 0.004}, "isotropic_a_MHz": {"HSE06": -13.8, "DD-PBE0": -13.6, "r²SCAN": -13.1, "PBEsol": -9.85, "PBEsol on the mesh": -9.97}, "axial_b_MHz": {"HSE06": 0.49, "DD-PBE0": 0.49, "r²SCAN": 0.36, "PBEsol": 0.4, "PBEsol on the mesh": 0.41}, "principal_values_in_HSE06_MHz": [-14.5, -14.0, -12.8], "axis_of_b_in_HSE06": "0.85 0.49 0.19", "quadrupole_coupling_eQVzz/h_MHz": {"HSE06": 3.85, "DD-PBE0": 3.85, "r²SCAN": 3.78, "PBEsol": 3.93, "PBEsol on the mesh": 3.9}, "η_in_HSE06": 0.15}, {"nucleus": "²⁷Al", "count": 2, "place_Å": "1.59 -0.92 2.45", "from_the_nearest_atom_with_the_most_spin_Å": 1.87, "neighbours": "4 N at 1.87 to 1.93 Å", "spin_on_each_atom": {"HSE06": -0.003, "DD-PBE0": -0.003, "r²SCAN": -0.004, "PBEsol": 0.0, "PBEsol on the mesh": 0.0}, "spin_in_its_sphere_in_HSE06": {"s": -0.003, "p": -0.005, "d": 0.003}, "isotropic_a_MHz": {"HSE06": -13.8, "DD-PBE0": -13.7, "r²SCAN": -13.4, "PBEsol": -10.5, "PBEsol on the mesh": -10.5}, "axial_b_MHz": {"HSE06": 0.47, "DD-PBE0": 0.47, "r²SCAN": 0.35, "PBEsol": 0.4, "PBEsol on the mesh": 0.4}, "principal_values_in_HSE06_MHz": [-14.4, -14.2, -12.8], "axis_of_b_in_HSE06": "0.89 -0.46 -0.02", "quadrupole_coupling_eQVzz/h_MHz": {"HSE06": 6.29, "DD-PBE0": 6.3, "r²SCAN": 6.13, "PBEsol": 6.16, "PBEsol on the mesh": 6.14}, "η_in_HSE06": 0.1}, {"nucleus": "²⁷Al", "count": 1, "place_Å": "-1.54 -0.89 -2.53", "from_the_nearest_atom_with_the_most_spin_Å": 1.89, "neighbours": "4 N at 1.86 to 1.90 Å", "spin_on_each_atom": {"HSE06": 0.003, "DD-PBE0": 0.003, "r²SCAN": 0.001, "PBEsol": 0.005, "PBEsol on the mesh": 0.005}, "spin_in_its_sphere_in_HSE06": {"s": -0.003, "p": -0.005, "d": 0.004}, "isotropic_a_MHz": {"HSE06": -12.4, "DD-PBE0": -12.3, "r²SCAN": -12.3, "PBEsol": -9.5, "PBEsol on the mesh": -9.29}, "axial_b_MHz": {"HSE06": 0.58, "DD-PBE0": 0.58, "r²SCAN": 0.5, "PBEsol": 0.53, "PBEsol on the mesh": 0.54}, "principal_values_in_HSE06_MHz": [-13.0, -13.0, -11.3], "axis_of_b_in_HSE06": "-0.41 -0.24 0.88", "quadrupole_coupling_eQVzz/h_MHz": {"HSE06": -4.63, "DD-PBE0": -4.63, "r²SCAN": -4.37, "PBEsol": -4.3, "PBEsol on the mesh": -4.23}, "η_in_HSE06": 0.76}, {"nucleus": "¹⁴N", "count": 2, "place_Å": "-0.02 1.95 -0.60", "from_the_nearest_atom_with_the_most_spin_Å": 3.37, "neighbours": "3 Al at 1.79 to 1.82 Å", "spin_on_each_atom": {"HSE06": 0.105, "DD-PBE0": 0.107, "r²SCAN": 0.145, "PBEsol": 0.196, "PBEsol on the mesh": 0.198}, "spin_in_its_sphere_in_HSE06": {"s": 0.004, "p": 0.073}, "isotropic_a_MHz": {"HSE06": 4.36, "DD-PBE0": 4.33, "r²SCAN": 6.29, "PBEsol": 4.38, "PBEsol on the mesh": 4.56}, "core's_part_of_a_in_HSE06_MHz": -2.6, "axial_b_MHz": {"HSE06": 2.53, "DD-PBE0": 2.57, "r²SCAN": 3.36, "PBEsol": 4.21, "PBEsol on the mesh": 4.27}, "principal_values_in_HSE06_MHz": [9.43, 2.02, 1.64], "axis_of_b_in_HSE06": "0.16 0.89 -0.42", "quadrupole_coupling_eQVzz/h_MHz": {"HSE06": -0.43, "DD-PBE0": -0.43, "r²SCAN": -0.52, "PBEsol": -0.64, "PBEsol on the mesh": -0.62}, "η_in_HSE06": 0.91}, {"nucleus": "¹⁴N", "count": 3, "place_Å": "1.56 -0.90 4.38", "from_the_nearest_atom_with_the_most_spin_Å": 2.88, "neighbours": "4 Al at 1.89 to 1.93 Å", "spin_on_each_atom": {"HSE06": 0.035, "DD-PBE0": 0.035, "r²SCAN": 0.037, "PBEsol": 0.039, "PBEsol on the mesh": 0.039}, "spin_in_its_sphere_in_HSE06": {"s": 0.002, "p": 0.026}, "isotropic_a_MHz": {"HSE06": 1.95, "DD-PBE0": 1.93, "r²SCAN": 2.28, "PBEsol": 1.49, "PBEsol on the mesh": 1.46}, "core's_part_of_a_in_HSE06_MHz": -0.94, "axial_b_MHz": {"HSE06": 1.04, "DD-PBE0": 1.04, "r²SCAN": 1.08, "PBEsol": 1.08, "PBEsol on the mesh": 1.06}, "principal_values_in_HSE06_MHz": [4.03, 0.93, 0.9], "axis_of_b_in_HSE06": "0.53 -0.30 0.79", "quadrupole_coupling_eQVzz/h_MHz": {"HSE06": 0.12, "DD-PBE0": 0.12, "r²SCAN": 0.11, "PBEsol": 0.13, "PBEsol on the mesh": 0.1}, "η_in_HSE06": 0.67}, {"nucleus": "¹⁴N", "count": 2, "place_Å": "-3.11 -3.60 -0.59", "from_the_nearest_atom_with_the_most_spin_Å": 2.91, "neighbours": "4 Al at 1.88 to 1.90 Å", "spin_on_each_atom": {"HSE06": 0.035, "DD-PBE0": 0.035, "r²SCAN": 0.037, "PBEsol": 0.042, "PBEsol on the mesh": 0.038}, "spin_in_its_sphere_in_HSE06": {"s": 0.002, "p": 0.026}, "isotropic_a_MHz": {"HSE06": 1.72, "DD-PBE0": 1.69, "r²SCAN": 2.07, "PBEsol": 1.18, "PBEsol on the mesh": 1.37}, "core's_part_of_a_in_HSE06_MHz": -0.96, "axial_b_MHz": {"HSE06": 1.05, "DD-PBE0": 1.06, "r²SCAN": 1.13, "PBEsol": 1.17, "PBEsol on the mesh": 1.06}, "principal_values_in_HSE06_MHz": [3.82, 0.67, 0.66], "axis_of_b_in_HSE06": "0.46 0.89 -0.02", "quadrupole_coupling_eQVzz/h_MHz": {"HSE06": -0.06, "DD-PBE0": -0.06, "r²SCAN": -0.06, "PBEsol": -0.07, "PBEsol on the mesh": -0.05}}], "agreement_between_methods": {"about": "Each is against HSE06. The overlap is 1 − Σ|s − s′|/Σ(|s| + |s′|) over all atoms, and is 1 where their spins are the same. The counts and the mean are over the shells above that have a principal value of 5 MHz or more in HSE06, and the mean is of the changes' sizes, in the principal value whose axis lies nearest to that of HSE06's largest. DD-PBE0 has nearly HSE06's share of exact exchange in this host, so their agreement is little test.", "DD-PBE0": {"overlap_of_the_atoms'_spins": 1.0, "shells_with_the_same_sign_of_a": "6 of 6", "same_strongest_shell": true, "mean_change_in_the_largest_principal_value_percent": 1}, "r²SCAN": {"overlap_of_the_atoms'_spins": 0.94, "shells_with_the_same_sign_of_a": "6 of 6", "same_strongest_shell": true, "mean_change_in_the_largest_principal_value_percent": 11}, "PBEsol": {"overlap_of_the_atoms'_spins": 0.84, "shells_with_the_same_sign_of_a": "6 of 6", "same_strongest_shell": true, "mean_change_in_the_largest_principal_value_percent": 26}}, "host_crystal": {"space_group": "P6_3mc", "primitive_cell_Å": ["3.1071 0.0000 0.0000", "-1.5536 2.6908 0.0000", "0.0000 0.0000 4.9789"], "supercell_matrix": [[-4, 0, 0], [1, -2, 2], [2, 5, 0]], "nearest_image_Å": 12.4}, "run_times": ["a rough start in PBEsol or PBEsol+U, an HSE06 relaxation, and the couplings in HSE06 and then in the three other methods, and in PBEsol on a mesh, in VASP (159 atoms): 3,679 s on 16 vCPUs (AMD EPYC)."]}